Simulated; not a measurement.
{"material": "Si₀.₅Ge₀.₅/Si₀.₇₅Ge₀.₂₅ on Si₀.₅Ge₀.₅(001)", "family": "junctions of silicon, germanium and tin", "design": {"substrate": "Si0.5Ge0.5", "face": "001", "first": "Si0.5Ge0.5", "second": "Si0.75Ge0.25"}, "junction": "Si₀.₅Ge₀.₅/Si₀.₇₅Ge₀.₂₅ on Si₀.₅Ge₀.₅(001)", "substrate": "Si0.5Ge0.5", "face": "001", "method": "VASP. Each layer is strained to the substrate's lattice and relaxed in r²SCAN+rVV10. Its band edges are HSE06's, plus the shift that spin–orbit coupling gives the valence edge in r²SCAN. A superlattice of the two, relaxed in r²SCAN, lines them up. An alloy's conduction edge is the centre of its lowest unfolded valley. Its valence edge comes from the centre of its cell's three top levels, split again by the standard three-band formula, with its parents' calculated splitting under this strain and the cell's own strength of spin–orbit coupling.", "check_against_measurements": {"summary": "Against 19 measured junctions on (001), the barrier for holes missed by 0.10 eV on average, which passed narrowly. Most were measured by only one laboratory each, 17 have pure silicon as one side, and only three differ in tin, by up to 10%. The four barriers for electrons all join silicon to alloys with at most 35% germanium, so those in germanium-rich or tin alloys are unchecked, as are junctions of germanium with its tin alloys, the (110) face and the gaps.", "properties": {"barrier for holes": {"bar": "met", "least_change_taken_as_resolved": "0.2 eV"}, "barrier for electrons": {"bar": "missed, with only four measured junctions against the six needed, though those were 0.05 eV off on average", "least_change_taken_as_resolved": "0.2 eV"}}}, "limits": "The atoms are at rest and the interfaces abrupt. Each layer is taken as coherent and uniform, whether or not it could be grown so. This method's gaps are mostly too small, by up to about 0.3 eV in cubic III–V compounds, 0.5 in cubic II–VI ones and 0.9 in ZnO, so it can close a narrow gap that is really open. Against the centre of the top levels in cells of 256 atoms, in r²SCAN without spin–orbit coupling, an alloy's valence edge was mostly within 0.04 eV, but up to 0.12 too low in alloys of very unlike anions, whose highest, partly localised level lay up to 0.18 above it. The small cell also mixes the valleys, so the conduction edge can lie 0.3 eV above the cell's lowest level, and is then uncertain by about 0.1.", "definition": "A barrier is the step in energy that a carrier meets in passing from the first layer into the second, as the mean of the superlattice's two interfaces. For electrons it is the second layer's conduction edge less the first's, and for holes the first layer's valence edge less the second's.", "barriers_eV": {"HSE06": {"electrons": -0.24, "holes": 0.099}, "HSE06 with spin–orbit coupling": {"electrons": -0.24, "holes": 0.141}}, "alignment_as_calculated": "of type II, with electrons in the second layer and holes in the first, whose edges lie 0.73 eV apart, though its smaller barrier is near enough to zero for the method's error to change the type", "first_layer": {"material": "Si0.5Ge0.5", "cell": "one special quasirandom structure of 32 atoms", "unstrained_a_by_Vegards_law_A": 5.541, "mean_strain_in_plane_percent": 0.0, "strain_along_growth_axis_percent": -0.26, "mean_tensile_stress_in_plane_GPa": 0.2, "mean_bond_lengths_A": {"Ge–Ge": 2.439, "Si–Ge": 2.396, "Si–Si": 2.359}, "band_gap_eV": {"HSE06": 1.027, "HSE06 with spin–orbit coupling": 0.968}, "HSE06_valleys_above_conduction_edge_eV": {"Δ": [0.06, 0.06, 0.0], "X": [0.2, 0.2, 0.13], "L": [0.46, 0.46, 0.46, 0.46], "Γ": [1.49]}, "splitting_of_top_two_valence_bands_from_its_parents_under_this_strain_eV": 0.0, "small_cells_own_highest_level_above_the_valence_edge_eV": 0.003, "structure_before_relaxing": {"cell_A": [[7.836, 0.0, 0.0], [0.0, 7.836, 0.0], [0.0, 0.0, 11.082]], "symbols": ["Ge", "Si", "Ge", "Ge", "Ge", "Ge", "Si", "Ge", "Si", "Si", "Si", "Ge", "Si", "Ge", "Ge", "Ge", "Ge", "Si", "Si", "Si", "Ge", "Ge", "Ge", "Si", "Si", "Si", "Ge", "Si", "Si", "Ge", "Si", "Si"], "positions_A": [[0.0, 0.0, 0.693], [1.959, 0.0, 2.078], [1.959, 1.959, 3.463], [0.0, 1.959, 4.848], [0.0, 0.0, 6.234], [1.959, 0.0, 7.619], [1.959, 1.959, 9.004], [0.0, 1.959, 10.389], [0.0, 3.918, 0.693], [1.959, 3.918, 2.078], [1.959, 5.877, 3.463], [0.0, 5.877, 4.848], [0.0, 3.918, 6.234], [1.959, 3.918, 7.619], [1.959, 5.877, 9.004], [0.0, 5.877, 10.389], [3.918, 0.0, 0.693], [5.877, 0.0, 2.078], [5.877, 1.959, 3.463], [3.918, 1.959, 4.848], [3.918, 0.0, 6.234], [5.877, 0.0, 7.619], [5.877, 1.959, 9.004], [3.918, 1.959, 10.389], [3.918, 3.918, 0.693], [5.877, 3.918, 2.078], [5.877, 5.877, 3.463], [3.918, 5.877, 4.848], [3.918, 3.918, 6.234], [5.877, 3.918, 7.619], [5.877, 5.877, 9.004], [3.918, 5.877, 10.389]]}, "structure_after_relaxing": {"cell_A": [[7.836, 0.0, 0.0], [0.0, 7.836, 0.0], [0.0, 0.0, 11.053]], "symbols": ["Ge", "Si", "Ge", "Ge", "Ge", "Ge", "Si", "Ge", "Si", "Si", "Si", "Ge", "Si", "Ge", "Ge", "Ge", "Ge", "Si", "Si", "Si", "Ge", "Ge", "Ge", "Si", "Si", "Si", "Ge", "Si", "Si", "Ge", "Si", "Si"], "positions_A": [[0.0, -0.0, 0.748], [1.976, -0.028, 2.099], [1.989, 1.974, 3.428], [-0.031, 1.99, 4.814], [-0.0, 0.0, 6.221], [1.977, 0.031, 7.628], [1.989, 1.977, 9.006], [0.031, 1.989, 10.385], [0.0, 3.918, 0.743], [1.973, 3.946, 2.046], [1.99, 5.862, 3.428], [0.031, 5.846, 4.814], [-0.0, 3.918, 6.218], [1.974, 3.888, 7.569], [1.989, 5.86, 9.006], [-0.031, 5.847, 10.385], [3.918, 0.0, 0.689], [5.86, 0.028, 2.099], [5.847, 1.974, 3.428], [3.946, 1.989, 4.813], [3.918, -0.0, 6.162], [5.859, -0.031, 7.628], [5.848, 1.976, 9.006], [3.89, 1.989, 10.383], [3.918, 3.918, 0.689], [5.863, 3.89, 2.046], [5.847, 5.862, 3.428], [3.89, 5.847, 4.813], [3.918, 3.918, 6.164], [5.862, 3.948, 7.569], [5.847, 5.859, 9.006], [3.946, 5.847, 10.383]]}}, "second_layer": {"material": "Si0.75Ge0.25", "cell": "one special quasirandom structure of 32 atoms", "unstrained_a_by_Vegards_law_A": 5.486, "mean_strain_in_plane_percent": 1.0, "strain_along_growth_axis_percent": -0.95, "mean_tensile_stress_in_plane_GPa": 1.9, "mean_bond_lengths_A": {"Ge–Ge": 2.44, "Si–Ge": 2.4, "Si–Si": 2.368}, "band_gap_eV": {"HSE06": 0.885, "HSE06 with spin–orbit coupling": 0.869}, "HSE06_valleys_above_conduction_edge_eV": {"Δ": [0.2, 0.2, 0.0], "X": [0.28, 0.31, 0.13], "L": [0.81, 0.82, 0.81, 0.82], "Γ": [2.16]}, "splitting_of_top_two_valence_bands_from_its_parents_under_this_strain_eV": 0.106, "small_cells_own_highest_level_above_the_valence_edge_eV": 0.004, "structure_before_relaxing": {"cell_A": [[7.836, 0.0, 0.0], [0.0, 7.836, 0.0], [0.0, 0.0, 10.87]], "symbols": ["Si", "Si", "Si", "Ge", "Ge", "Si", "Si", "Si", "Si", "Si", "Si", "Si", "Ge", "Si", "Ge", "Si", "Si", "Si", "Si", "Si", "Ge", "Si", "Si", "Si", "Si", "Ge", "Ge", "Si", "Si", "Ge", "Si", "Si"], "positions_A": [[0.0, 0.0, 0.679], [1.959, 0.0, 2.038], [1.959, 1.959, 3.397], [0.0, 1.959, 4.755], [0.0, 0.0, 6.114], [1.959, 0.0, 7.473], [1.959, 1.959, 8.832], [0.0, 1.959, 10.19], [0.0, 3.918, 0.679], [1.959, 3.918, 2.038], [1.959, 5.877, 3.397], [0.0, 5.877, 4.755], [0.0, 3.918, 6.114], [1.959, 3.918, 7.473], [1.959, 5.877, 8.832], [0.0, 5.877, 10.19], [3.918, 0.0, 0.679], [5.877, 0.0, 2.038], [5.877, 1.959, 3.397], [3.918, 1.959, 4.755], [3.918, 0.0, 6.114], [5.877, 0.0, 7.473], [5.877, 1.959, 8.832], [3.918, 1.959, 10.19], [3.918, 3.918, 0.679], [5.877, 3.918, 2.038], [5.877, 5.877, 3.397], [3.918, 5.877, 4.755], [3.918, 3.918, 6.114], [5.877, 3.918, 7.473], [5.877, 5.877, 8.832], [3.918, 5.877, 10.19]]}, "structure_after_relaxing": {"cell_A": [[7.836, 0.0, 0.0], [0.0, 7.836, 0.0], [0.0, 0.0, 10.867]], "symbols": ["Si", "Si", "Si", "Ge", "Ge", "Si", "Si", "Si", "Si", "Si", "Si", "Si", "Ge", "Si", "Ge", "Si", "Si", "Si", "Si", "Si", "Ge", "Si", "Si", "Si", "Si", "Ge", "Ge", "Si", "Si", "Ge", "Si", "Si"], "positions_A": [[0.004, 0.008, 0.685], [1.966, -0.003, 2.027], [1.987, 1.958, 3.353], [0.003, 1.95, 4.707], [0.004, -0.02, 6.142], [1.964, 0.024, 7.502], [1.963, 1.958, 8.839], [0.01, 1.956, 10.188], [0.024, 3.912, 0.658], [1.963, 3.921, 2.02], [1.963, 5.878, 3.375], [0.032, 5.884, 4.736], [0.026, 3.935, 6.112], [1.987, 3.894, 7.48], [1.968, 5.877, 8.846], [-0.016, 5.881, 10.214], [3.914, 0.004, 0.68], [5.869, 0.024, 2.014], [5.848, 1.938, 3.38], [3.913, 1.976, 4.729], [3.913, 0.007, 6.12], [5.872, -0.003, 7.518], [5.874, 1.939, 8.864], [3.909, 1.952, 10.193], [3.895, 3.916, 0.653], [5.874, 3.892, 2.006], [5.873, 5.899, 3.404], [3.886, 5.861, 4.756], [3.893, 3.911, 6.092], [5.847, 3.922, 7.496], [5.871, 5.898, 8.872], [3.936, 5.885, 10.219]]}}, "superlattice_before_relaxing": {"cell_A": [[7.836, 0.0, 0.0], [0.0, 7.836, 0.0], [0.0, 0.0, 32.88]], "symbols": ["Ge", "Si", "Ge", "Ge", "Ge", "Ge", "Si", "Ge", "Si", "Si", "Si", "Ge", "Si", "Ge", "Ge", "Ge", "Ge", "Si", "Si", "Si", "Ge", "Ge", "Ge", "Si", "Si", "Si", "Ge", "Si", "Si", "Ge", "Si", "Si", "Ge", "Si", "Ge", "Ge", "Si", "Si", "Si", "Ge", "Ge", "Si", "Si", "Si", "Si", "Si", "Ge", "Si", "Si", "Si", "Si", "Ge", "Ge", "Si", "Si", "Si", "Si", "Si", "Si", "Si", "Ge", "Si", "Ge", "Si", "Si", "Si", "Si", "Si", "Ge", "Si", "Si", "Si", "Si", "Ge", "Ge", "Si", "Si", "Ge", "Si", "Si", "Si", "Si", "Si", "Ge", "Si", "Si", "Si", "Si", "Si", "Si", "Si", "Si", "Si", "Ge", "Ge", "Si"], "positions_A": [[0.0, 7.836, 0.748], [1.976, 7.808, 2.099], [1.989, 1.974, 3.428], [7.806, 1.99, 4.814], [7.836, 0.0, 6.221], [1.977, 0.031, 7.628], [1.989, 1.977, 9.006], [0.031, 1.989, 10.385], [0.0, 3.918, 0.743], [1.973, 3.946, 2.046], [1.99, 5.862, 3.428], [0.031, 5.846, 4.814], [0.0, 3.918, 6.218], [1.974, 3.888, 7.569], [1.989, 5.86, 9.006], [7.805, 5.847, 10.385], [3.918, 0.0, 0.689], [5.86, 0.028, 2.099], [5.847, 1.974, 3.428], [3.946, 1.989, 4.813], [3.918, 0.0, 6.162], [5.859, 7.806, 7.628], [5.848, 1.976, 9.006], [3.89, 1.989, 10.383], [3.918, 3.918, 0.689], [5.863, 3.89, 2.046], [5.847, 5.862, 3.428], [3.89, 5.847, 4.813], [3.918, 3.918, 6.164], [5.862, 3.948, 7.569], [5.847, 5.859, 9.006], [3.946, 5.847, 10.383], [0.0, 7.836, 11.801], [1.976, 7.808, 13.152], [1.989, 1.974, 14.48], [7.806, 1.99, 15.867], [0.0, 3.918, 11.795], [1.973, 3.946, 13.099], [1.99, 5.862, 14.481], [0.031, 5.846, 15.867], [3.918, 0.0, 11.742], [5.86, 0.028, 13.152], [5.847, 1.974, 14.481], [3.946, 1.989, 15.866], [3.918, 3.918, 11.742], [5.863, 3.89, 13.099], [5.847, 5.862, 14.48], [3.89, 5.847, 15.866], [0.004, 0.008, 17.264], [1.966, 7.834, 18.606], [1.987, 1.958, 19.932], [0.003, 1.95, 21.286], [0.004, 7.816, 22.721], [1.964, 0.024, 24.081], [1.963, 1.958, 25.418], [0.01, 1.956, 26.767], [0.024, 3.912, 17.237], [1.963, 3.921, 18.599], [1.963, 5.878, 19.954], [0.032, 5.884, 21.315], [0.026, 3.935, 22.691], [1.987, 3.894, 24.059], [1.968, 5.877, 25.425], [7.82, 5.881, 26.793], [3.914, 0.004, 17.259], [5.869, 0.024, 18.593], [5.848, 1.938, 19.959], [3.913, 1.976, 21.308], [3.913, 0.007, 22.699], [5.872, 7.833, 24.097], [5.874, 1.939, 25.444], [3.909, 1.952, 26.772], [3.895, 3.916, 17.233], [5.874, 3.892, 18.585], [5.873, 5.899, 19.983], [3.886, 5.861, 21.335], [3.893, 3.911, 22.671], [5.847, 3.922, 24.076], [5.871, 5.898, 25.451], [3.936, 5.885, 26.799], [0.004, 0.008, 28.132], [1.966, 7.834, 29.473], [1.987, 1.958, 30.799], [0.003, 1.95, 32.153], [0.024, 3.912, 28.105], [1.963, 3.921, 29.466], [1.963, 5.878, 30.822], [0.032, 5.884, 32.182], [3.914, 0.004, 28.126], [5.869, 0.024, 29.46], [5.848, 1.938, 30.826], [3.913, 1.976, 32.175], [3.895, 3.916, 28.1], [5.874, 3.892, 29.452], [5.873, 5.899, 30.85], [3.886, 5.861, 32.202]]}, "superlattice_after_relaxing": {"cell_A": [[7.836, 0.0, 0.0], [0.0, 7.836, 0.0], [0.0, 0.0, 32.88]], "symbols": ["Ge", "Si", "Ge", "Ge", "Ge", "Ge", "Si", "Ge", "Si", "Si", "Si", "Ge", "Si", "Ge", "Ge", "Ge", "Ge", "Si", "Si", "Si", "Ge", "Ge", "Ge", "Si", "Si", "Si", "Ge", "Si", "Si", "Ge", "Si", "Si", "Ge", "Si", "Ge", "Ge", "Si", "Si", "Si", "Ge", "Ge", "Si", "Si", "Si", "Si", "Si", "Ge", "Si", "Si", "Si", "Si", "Ge", "Ge", "Si", "Si", "Si", "Si", "Si", "Si", "Si", "Ge", "Si", "Ge", "Si", "Si", "Si", "Si", "Si", "Ge", "Si", "Si", "Si", "Si", "Ge", "Ge", "Si", "Si", "Ge", "Si", "Si", "Si", "Si", "Si", "Ge", "Si", "Si", "Si", "Si", "Si", "Si", "Si", "Si", "Si", "Ge", "Ge", "Si"], "positions_A": [[0.012, 7.812, 0.727], [1.973, 7.815, 2.098], [1.984, 1.979, 3.42], [7.799, 1.992, 4.802], [7.835, -0.0, 6.21], [1.977, 0.033, 7.622], [1.99, 1.979, 9.006], [0.031, 1.993, 10.388], [0.005, 3.94, 0.701], [1.971, 3.94, 2.024], [1.991, 5.858, 3.41], [0.032, 5.844, 4.8], [-0.002, 3.918, 6.208], [1.975, 3.886, 7.561], [1.989, 5.859, 9.004], [7.803, 5.843, 10.387], [3.905, 0.003, 0.683], [5.864, 0.018, 2.074], [5.851, 1.976, 3.393], [3.952, 1.991, 4.791], [3.92, 0.002, 6.148], [5.859, 7.805, 7.624], [5.847, 1.978, 9.005], [3.891, 1.993, 10.387], [3.913, 3.915, 0.661], [5.865, 3.901, 2.013], [5.846, 5.861, 3.413], [3.89, 5.845, 4.799], [3.92, 3.916, 6.151], [5.862, 3.949, 7.562], [5.845, 5.857, 9.004], [3.947, 5.843, 10.386], [-0.004, 7.836, 11.798], [1.976, 7.805, 13.14], [1.99, 1.959, 14.474], [7.822, 1.957, 15.881], [-0.001, 3.918, 11.809], [1.972, 3.95, 13.116], [1.987, 5.877, 14.492], [0.029, 5.88, 15.888], [3.921, -0.001, 11.739], [5.859, 0.031, 13.156], [5.846, 1.966, 14.505], [3.929, 1.961, 15.883], [3.919, 3.919, 11.757], [5.863, 3.887, 13.121], [5.848, 5.871, 14.491], [3.891, 5.877, 15.879], [0.003, 0.004, 17.279], [1.977, 7.838, 18.595], [1.994, 1.956, 19.932], [-0.001, 1.948, 21.273], [0.003, 7.817, 22.72], [1.963, 0.025, 24.084], [1.964, 1.958, 25.425], [0.011, 1.955, 26.773], [0.03, 3.915, 17.257], [1.971, 3.917, 18.601], [1.969, 5.881, 19.949], [0.034, 5.885, 21.309], [0.026, 3.934, 22.687], [1.987, 3.892, 24.062], [1.968, 5.878, 25.431], [7.819, 5.881, 26.801], [3.913, -0.002, 17.219], [5.858, 0.013, 18.58], [5.84, 1.938, 19.94], [3.917, 1.975, 21.309], [3.915, 0.008, 22.703], [5.873, 7.833, 24.103], [5.874, 1.937, 25.451], [3.908, 1.95, 26.783], [3.886, 3.921, 17.209], [5.864, 3.905, 18.574], [5.866, 5.9, 19.987], [3.883, 5.861, 21.341], [3.893, 3.91, 22.674], [5.848, 3.922, 24.08], [5.87, 5.899, 25.459], [3.937, 5.887, 26.811], [0.005, 0.009, 28.139], [1.959, 7.831, 29.495], [1.981, 1.966, 30.81], [0.013, 1.979, 32.195], [0.024, 3.91, 28.11], [1.96, 3.922, 29.472], [1.956, 5.869, 30.841], [0.025, 5.857, 32.215], [3.913, 0.004, 28.148], [5.878, 0.028, 29.475], [5.857, 1.939, 30.851], [3.906, 1.978, 32.18], [3.895, 3.914, 28.11], [5.876, 3.887, 29.463], [5.881, 5.897, 30.855], [3.894, 5.858, 32.199]]}, "run_times": ["r²SCAN+rVV10 relaxation of a strained layer in VASP, 2 runs (32 atoms): 778 to 937 s each on 16 vCPUs (AMD EPYC).", "r²SCAN and HSE06 levels of a strained layer in VASP, 2 runs (32 atoms): 923 to 1,236 s each on 16 vCPUs (AMD EPYC).", "r²SCAN levels of a strained layer, without and with spin–orbit coupling, in VASP, 2 runs (32 atoms): 315 to 814 s each on 16 vCPUs (AMD EPYC).", "r²SCAN relaxation of the superlattice in VASP (96 atoms): 648 s on 60 vCPUs (Intel Xeon)."]}